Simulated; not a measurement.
{"formula": "La2Rh4PdGe3", "space_group": "P-4m2", "property": "relaxed structure and formation energy", "method": {"name": "r²SCAN", "program": "dft", "known_error": "On alloys and other crystals with few anions or none in our tests, it missed measured formation enthalpies by 0.05 eV per atom and volumes by 1.5% on average. Its competing phases and elements may have used any of our builds. Put on one zero, their energies agreed within 0.13 meV per atom in nine of ten, but about one magnetic run in fifty ended in another state."}, "notes": ["A learned potential took the relaxation's first steps, and DFT finished it. No distortion of lower symmetry was looked for, except any that an order of spins or orbitals brings, so the crystal may be unstable against one.", "The hull is built from a list of measured and predicted phases of these elements, in the same method. Most of those were relaxed by a learned potential and then loosely by DFT, which in a few left the potential's cell as it was.", "In our tests the cohesive energies of 22 transition metals missed by 0.4 eV per atom on average, and a compound carries its elements' errors in proportion.", "The states at the Fermi level are averaged over about 0.1 eV.", "A label such as Rh1 counts that element's sites, in the structure's order.", "The formation energy is relative to double hcp La, fcc Rh, fcc Pd (ferromagnetic in r²SCAN, unlike the real metal; the moments lower that metal by about 10 meV per Pd atom) and diamond Ge.", "Our list of phases has no other structure of this formula, so none was compared."], "values": {"formation_energy_eV_per_atom": -0.857, "energy_above_hull_meV_per_atom": 66, "cohesive_energy_eV_per_atom": 5.39, "band_gap_eV": 0.0, "states_at_fermi_level_per_eV_per_atom": 0.45, "unenhanced_sommerfeld_coefficient_mJ_per_K2_per_mol_of_atoms": 1.05, "density_g_per_cm3": 9.03, "volume_Å3_per_atom": 18.65, "magnetic_order": "none", "dimensions_of_bonding": 3, "is_polar": false, "nearest_neighbours_Å": {"Rh–Ge": 2.44, "Rh–Pd": 2.63, "La–Rh": 3.12}, "neighbours": {"La": "8 Rh (4 at 3.12 and 4 at 3.46 Å), 6 Ge at 3.30 Å and 2 Pd at 3.30 Å", "Rh1 and Rh2": "4 Ge at 2.46 Å, 4 Rh at 2.96 Å and 4 La at 3.46 Å", "Rh3": "3 Ge (1 at 2.44 and 2 at 2.63 Å), 2 Pd at 2.63 Å and 4 La at 3.12 Å", "Pd": "4 Rh at 2.63 Å, 4 Ge at 2.96 Å and 4 La at 3.30 Å [distorted cuboctahedron]", "Ge1": "4 Rh at 2.63 Å, 4 Pd at 2.96 Å and 4 La at 3.30 Å [distorted cuboctahedron]", "Ge2": "5 Rh (1 at 2.44 and 4 at 2.46 Å) and 4 La at 3.30 Å"}, "shortest_distances_of_other_pairs_Å": {"Ge–Ge": 3.93}, "lowest_mixture_of_other_formulas": [{"formula": "LaRh3Ge2", "space_group": "Imma", "share_of_atoms": 0.624, "formation_energy_eV_per_atom": -0.911, "structure_is_by_analogy": true}, {"formula": "La3Rh2Pd2Ge4", "space_group": "Immm", "share_of_atoms": 0.154, "formation_energy_eV_per_atom": -1.017, "structure_is_from": "OQMD"}, {"formula": "LaRh2Ge", "space_group": "Cmcm", "share_of_atoms": 0.12, "formation_energy_eV_per_atom": -0.931, "structure_is_from": "OQMD"}, {"formula": "La4Pd12Ge", "space_group": "Im-3m", "share_of_atoms": 0.102, "formation_energy_eV_per_atom": -0.857, "structure_is_by_analogy": true}], "energy_above_that_mixture_meV_per_atom": 66}, "structure": {"cell": {"a": 4.192, "c": 10.616}, "sites": [["La", "2g", 0, 0.5, 0.2593], ["Rh", "1a", 0, 0, 0], ["Rh", "1b", 0.5, 0.5, 0], ["Rh", "2g", 0, 0.5, 0.6489], ["Pd", "1c", 0.5, 0.5, 0.5], ["Ge", "1d", 0, 0, 0.5], ["Ge", "2g", 0, 0.5, 0.8784]], "relaxed_in": "r²SCAN", "before_relaxation": {"source": "a calculated one from the Alexandria database", "space_group": "P-4m2", "cell": {"a": 4.215, "c": 10.693}, "sites": [["La", "2g", 0, 0.5, 0.2586], ["Rh", "1a", 0, 0, 0], ["Rh", "1b", 0.5, 0.5, 0], ["Rh", "2g", 0, 0.5, 0.6495], ["Pd", "1c", 0.5, 0.5, 0.5], ["Ge", "1d", 0, 0, 0.5], ["Ge", "2g", 0, 0.5, 0.8776]]}}, "notes_on_the_results": {"notes": ["No lower state came from starting with parallel or opposed spins."]}, "run_times": {"relaxation_and_ground_state": ["The learned potential PET-MAD, first guess at the structure, which DFT may not use (10 atoms): 12 s on 4 vCPUs (Intel Xeon).", "r²SCAN single point, 8 runs (10 atoms): from 11 s (216 k-points, light settings) to 30 s (196 k-points, spin-polarised, light settings) on 4 vCPUs (AMD EPYC), summing to 2.8 min.", "r²SCAN single point, 4 runs (20 atoms, spin-polarised, light settings): from 20 s (98 k-points) to 33 s (108 k-points) on 16 vCPUs (AMD EPYC), summing to 1.8 min.", "r²SCAN relaxation (10 atoms, 196 k-points, 6 steps): 31 s on 4 vCPUs (AMD EPYC).", "r²SCAN single point with band energies (10 atoms, 256 k-points, bands at 126 k-points): 12 s on 16 vCPUs (AMD EPYC).", "Together these used 45 vCPU-minutes."]}}